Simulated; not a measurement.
{"formula": "SrNbO3", "space_group": "Imma", "property": "electric field gradients and quadrupole couplings", "method": {"name": "r²SCAN", "program": "dft", "known_error": "In our tests on 74 crystals, 83 quadrupole couplings of various elements lay typically 10% from the measured ones, and within 25% four times in five, though small ones can be far off."}, "notes": ["The remaining notes are on the crystal's structure and ground state.", "A measured crystal that otherwise matches it is reported with a distortion to a lower symmetry, which the calculated one lacks."], "caution": "Some of these results are doubtful; see the notes after them.", "structure": {"cell": {"a": 5.696, "b": 8.038, "c": 5.721}, "sites": [["Sr", "4e", 0, 0.25, 0.498], ["Nb", "4a", 0, 0, 0], ["O", "4e", 0, 0.25, 0.958], ["O", "8g", 0.25, 0.0217, 0.25]], "relaxed_in": "r²SCAN", "starting_structure": "a calculated one from the Open Quantum Materials Database"}, "values": {"sites": null}, "ground_state": {"method": "r²SCAN", "program": "dft", "energy_above_hull_meV_per_atom": 1, "magnetic_order": "none"}, "notes_on_the_results": {"notes": ["The gradients are for atoms at rest. Vzz is the tensor's principal value of largest size, in 10²¹ V/m², and η its asymmetry. C_Q is the size of eQVzz/h, for ⁹³Nb, which has spin 9/2 and Q = −320 mb (Stone, IAEA, INDC(NDS)-0833, 2021). A site's number counts its element's sites in the structure's order. None is given as a value, since a gradient at Nb didn't settle.", "The gradient at Nb didn't settle, since its Vzz of about +0.26 changes by 0.07 on a coarser mesh of k-points.", "Vzz at other sites: Sr −1.48, O1 +0.44, O2 −0.22.", "At another element's site that isn't called unsure, a coarser mesh of k-points may change the gradient by up to a quarter, or by 0.04 × 10²¹ V/m² where it is small."]}, "run_times": {"this_property": ["r²SCAN single point with electric field gradients, 2 runs (10 atoms): 9 s (11×11×11 k-mesh) and 16 s (15×15×15 k-mesh) on 16 vCPUs (AMD EPYC)."]}}